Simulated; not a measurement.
{"formula": "Sc4MgAg", "space_group": "P4/mmm", "property": "orbital make-up of the electronic states", "method": {"name": "r²SCAN, with Löwdin's projections of the states", "program": "our DFT code", "known_error": "In our tests on 61 crystals, our DFT code and VASP agreed within 0.05 eV on a centre and 1 point on a share nine times in ten, but another choice of orbitals often changes a share by 10 to 60% of itself, and typically moves a centre by 0.1 eV, or by 0.3 for an early metal's d and 0.7 for a metal's p."}, "notes": ["Our DFT code projects the states on free atoms' orbitals, made orthogonal by Löwdin's method, and our own script averages over energy, so counts and shares are approximate.", "A shell's centre is the mean energy of the middle 80% of its filled states, over all its element's atoms, and its marks are the means around their 10% and 90% points. Its count includes its share of the bonds, so a formally empty shell has one too.", "Energies are from the Fermi level, and states are counted down to −12 eV, or −17 for Sc 3d. A shell may have gaps between its marks, so its centre is a mean and needn't be a level. Weight in a distant band can pull a mark far out, and the centre too.", "Densities of states are of both spins, and are converged to about 5%, except beside narrow peaks and in dips. Those at the Fermi level are averaged over about 0.1 eV, so beside a steep edge they take in its tail.", "The rest of the states lies in shells that aren't named, such as most elements' outer s, or in no orbital, as between the atoms. Most metals' empty p shells aren't projected on, so their neighbours' counts and shares take in part of that weight.", "The d shell of Sc is wide enough to take in part of the neighbours' states, so its weight in the filled states and at the Fermi level can be too high.", "The remaining notes are on the crystal's structure and ground state.", "r²SCAN can give a metal moments that are too large, or that the real one lacks, and can choose the wrong order."], "caution": "The crystal's structure or ground state is in some doubt; see the notes after the results.", "structure": {"cell": {"a": 3.367, "c": 12.098}, "sites": [["Sc", "2g", 0, 0, 0.3552], ["Sc", "2h", 0.5, 0.5, 0.1745], ["Mg", "1a", 0, 0, 0], ["Ag", "1d", 0.5, 0.5, 0.5]], "relaxed_in": "r²SCAN", "starting_structure": "a calculated one from the Alexandria database"}, "values": {"filled_shells": {"Sc 3d": {"electrons_per_atom": 1.9, "centre_eV": -0.99, "lower_mark_eV": -3.0, "upper_mark_eV": -0.2}, "Ag 4d": {"electrons_per_atom": 9.7, "centre_eV": -5.33, "lower_mark_eV": -5.7, "upper_mark_eV": -4.8}}, "states_at_the_fermi_level_per_eV_per_atom": 0.67, "mean_states_per_eV_per_atom_in_ranges_from_the_fermi_level": {"−1.5 to 0 eV": 0.88, "−0.3 to 0 eV": 0.8, "0 to 0.3 eV": 0.74, "0 to 1.5 eV": 1.13}, "shares_at_the_fermi_level_percent": {"Sc 3d": 74, "Ag 4d": 1, "the rest": 24}, "states_at_the_fermi_level_per_eV_per_atom_of_its_element": {"Sc 3d": 0.75, "Ag 4d": 0.052}}, "ground_state": {"method": "r²SCAN", "program": "our DFT code", "energy_above_hull_meV_per_atom": 20, "magnetic_order": "ferromagnetic", "kind_of_order_is_decided_in_this_method": false}, "notes_on_the_results": {"notes": ["Within 1.5 eV of the Fermi level the density of states, per eV and atom and averaged over about 0.1 eV, is highest (1.62) at the upper end of that range. Within 1.5 eV of the Fermi level it is lowest (0.54) at the lower end of that range.", "The remaining notes are on the crystal's structure and ground state.", "The magnetic order is undecided, since the lowest states are too close to rank with confidence."]}, "run_times": {"this_property": ["Our DFT code, r²SCAN single point with density of states (6 atoms, 363 k-points, 2,400-point k-mesh for the density of states, spin-polarised): 12 s on 16 vCPUs (AMD EPYC)."]}}